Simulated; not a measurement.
{"formula": "DyNiAl2", "space_group": "Cmcm", "property": "relaxed structure and formation energy", "method": {"name": "r²SCAN", "program": "our DFT code", "known_error": "On compounds of trivalent lanthanides with 4f in the core in our tests, it missed measured volumes by 1.5% and five formation enthalpies by 0.1 eV per atom on average. Its competing phases and elements may have used one too. Put on one zero, their energies agreed within 0.13 meV per atom in nine of ten, but about one magnetic run in fifty ended in another state."}, "notes": ["A learned potential took the relaxation's first steps, and DFT finished it. No distortion of lower symmetry was looked for, except any that an order of spins or orbitals brings, so the crystal may be unstable against one.", "The hull is built from a list of measured and predicted phases of these elements, in the same method. Most of those were relaxed by a learned potential and then loosely by DFT, which in a few left the potential's cell as it was.", "The states at the Fermi level are averaged over about 0.1 eV.", "Our list of phases has no other structure of this formula, so none was compared.", "Dy is calculated as trivalent, with its 4f electrons held in the core, so their moment and levels are left out. Its PAW file is pslibrary's, regenerated with an added f projector that was set by agreement with VASP."], "structure": {"cell": {"a": 4.029, "b": 10.226, "c": 6.825}, "sites": [["Dy", "4c", 0, 0.0597, 0.25], ["Ni", "4c", 0, 0.7845, 0.25], ["Al", "8f", 0, 0.3395, 0.055]], "relaxed_in": "r²SCAN", "before_relaxation": {"source": "a calculated one from the Materials Project", "space_group": "Cmcm", "cell": {"a": 4.018, "b": 10.228, "c": 6.838}, "sites": [["Dy", "4c", 0, 0.0596, 0.25], ["Ni", "4c", 0, 0.7844, 0.25], ["Al", "8f", 0, 0.3392, 0.0552]]}}, "values": {"formation_energy_eV_per_atom": -0.682, "energy_above_hull_meV_per_atom": 0, "band_gap_eV": 0.0, "states_at_fermi_level_per_eV_per_atom": 0.39, "unenhanced_sommerfeld_coefficient_mJ_per_K2_per_mol_of_atoms": 0.93, "density_g_per_cm3": 6.5, "volume_Å3_per_atom": 17.58, "magnetic_order_without_4f_moments": "none", "dimensions_of_bonding": 3, "is_polar": false, "nearest_neighbours_Å": {"Ni–Al": 2.44, "Dy–Ni": 2.81}, "neighbours": {"Dy": "3 Ni (1 at 2.81 and 2 at 3.06 Å), 10 Al (4 at 3.07, 2 at 3.16 and 4 at 3.30 Å) and 2 Dy at 3.62 Å", "Ni": "6 Al (2 at 2.44 and 4 at 2.48 Å) and 3 Dy (1 at 2.81 and 2 at 3.06 Å)", "Al": "3 Ni (1 at 2.44 and 2 at 2.48 Å), 3 Al (1 at 2.66 and 2 at 2.82 Å) and 5 Dy (2 at 3.07, 1 at 3.16 and 2 at 3.30 Å)"}, "lowest_mixture_of_other_formulas": [{"formula": "DyNi2Al3", "space_group": "P6/mmm", "share_of_atoms": 0.5, "formation_energy_eV_per_atom": -0.691, "structure_is_from": "the Materials Project"}, {"formula": "Dy3NiAl5", "space_group": "P-62m", "share_of_atoms": 0.375, "formation_energy_eV_per_atom": -0.603, "structure_is_from": "Alexandria"}, {"formula": "DyNiAl", "space_group": "Pnma", "share_of_atoms": 0.125, "formation_energy_eV_per_atom": -0.621, "structure_is_by_analogy": true}], "energy_above_that_mixture_meV_per_atom": -33}, "notes_on_the_results": {"notes": ["The formation energy is relative to hcp Dy (with weak ferromagnetic 5d moments in r²SCAN; another order or stacking of that metal may lie slightly lower), ferromagnetic fcc Ni and fcc Al.", "The relaxed crystal is itself among the listed phases, one from the Materials Project, and the Materials Project or the COD lists a sample in its space group.", "Formation energies here have false steps from one lanthanide to the next. The energy above the hull mostly cancels these steps. These calculations overstate the lanthanides' contraction. In our r²SCAN tests against measured cells, insulators' volumes were typically 2% too large with Pr or Nd and 1 to 2% too small with Dy to Tm, against 0.5% too large with Y, La or Lu.", "No lower state came from starting with parallel or opposed spins."]}, "run_times": {"relaxation_and_ground_state": ["The learned potential PET-OMat, first guess at the structure, which DFT may not use (8 atoms): 10 s on 4 vCPUs (Intel Xeon).", "Our DFT code, r²SCAN single point, 8 runs (8 atoms): from 8 s (240 k-points, light settings) to 21 s (240 k-points, spin-polarised, light settings) on 4 vCPUs (AMD EPYC), summing to 1.7 min.", "Our DFT code, r²SCAN single point, 4 runs (16 atoms, spin-polarised, light settings): from 10 s (120 k-points) to 13 s (150 k-points) on 16 vCPUs (AMD EPYC), summing to 45 s.", "Our DFT code, r²SCAN relaxation (8 atoms, 300 k-points, 5 steps): 7 s on 16 vCPUs (AMD EPYC).", "Our DFT code, r²SCAN single point with band energies (8 atoms, 320 k-points, bands at 286 k-points): 10 s on 16 vCPUs (AMD EPYC).", "Together these used 24 vCPU-minutes."]}}